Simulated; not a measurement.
{"formula": "KCrSn2Br8", "space_group": "P-1", "property": "effective masses", "method": {"name": "r²SCAN+U+rVV10 without spin–orbit coupling or phonons, as the bare bands' conductivity masses, averaged over each edge's carriers at 300 K", "program": "The DFT code and BoltzTraP2 26.3.1", "known_error": "We have no test on magnets, whose masses depend strongly on the functional and the U."}, "notes": ["A carrier's mass is the harmonic mean over directions.", "The distance to the next band is the least at one k-point, among the states within 0.1 eV of the edge.", "A density-of-states mass is that of one band with both spins which would hold as many carriers.", "Spin–orbit coupling on its heavy atoms can change the masses markedly.", "The moments are held in their order, which a real crystal may have lost at 300 K. Another order, even of nearly the same energy, can halve or double a heavy mass.", "These masses can depend strongly on the U, and with the same U two codes differed by a quarter in one of our tests. Real carriers in such a crystal may hop as small polarons, which are left out.", "Coordinates of k are in the reciprocal axes of the conventional cell.", "The remaining notes are on the crystal's structure and ground state.", "In our tests on five chlorides and bromides, the gap in r²SCAN with a U was up to 1.5 eV too narrow.", "r²SCAN+U+rVV10 can choose the wrong magnetic order, or give one to a crystal that really has none."], "caution": "The crystal's structure or ground state is in some doubt; see the notes after the results.", "structure": {"cell": {"a": 6.917, "b": 6.878, "c": 8.496, "alpha": 89.8, "beta": 109.22, "gamma": 99.6}, "sites": [["K", "1a", 0, 0, 0], ["Cr", "1b", 0, 0, 0.5], ["Sn", "2i", 0.6551, 0.5451, 0.2729], ["Br", "2i", 0.1043, 0.7126, 0.3895], ["Br", "2i", 0.2218, 0.2239, 0.3674], ["Br", "2i", 0.2536, 0.5487, 1.0068], ["Br", "2i", 0.3151, 0.04, 0.7681]], "relaxed_in": "r²SCAN+U+rVV10 (U = 1 eV on Cr)", "starting_structure": "a calculated one from the Alexandria database"}, "values": {"electron_mass_mₑ": 2.5, "electron_masses_by_direction_mₑ": {"along [101]": 0.93, "at 12° from the normal to the ac plane": 15, "at 17° from [1−1−1]": 24}, "electron_density_of_states_mass_mₑ": 3.4, "effective_density_of_conduction_states_at_300_K_per_cm3": 1.6e+20, "conduction_bottom_at": "near k = (0.33, 0, −0.33)", "distance_to_the_next_conduction_band_of_its_spin_eV": 0.06, "distance_to_the_conduction_bottom_of_the_other_spin_eV": 1.2, "hole_mass_mₑ": 2.7, "hole_masses_by_direction_mₑ": {"at 9° from c": 1.4, "at 15° from [110]": 3.5, "at 16° from [1−10]": 11}, "hole_density_of_states_mass_mₑ": 3.6, "effective_density_of_valence_states_at_300_K_per_cm3": 1.7e+20, "valence_top_at": "zone-boundary point k = (0, 0.5, −0.5)", "distance_to_the_next_valence_band_of_its_spin_eV": 0.18, "distance_to_the_valence_top_of_the_other_spin_eV": 0.0}, "ground_state": {"method": "r²SCAN+U+rVV10", "program": "dft", "energy_above_hull_meV_per_atom": 48, "magnetic_order": "ferromagnetic", "kind_of_order_is_decided_in_this_method": false}, "notes_on_the_results": {"notes": ["The remaining notes are on the crystal's structure and ground state.", "The crystal's relaxation moved far from the starting structure.", "The crystal's strongest bonds, judged by their lengths, formed layers before its relaxation, and now form a three-dimensional network.", "The magnetic order is undecided, since the lowest states are too close to rank with confidence.", "The gap depends on the order: in r²SCAN+U+rVV10 and on the same k-points, another state, with opposed spins and no net moment, has a gap that is 0.11 eV wider."]}, "run_times": {"this_property": ["r²SCAN+U+rVV10 single point with band energies, 6 runs (12 atoms, 120 k-points, spin-polarised): from 34 s (bands at 1 k-point) to 85 s (bands at 273 k-points) on 16 vCPUs (Intel Xeon), summing to 5.6 min.", "BoltzTraP2, band interpolation and Boltzmann transport (12 atoms, 6 bands, 604 irreducible k-points): 5 s on 4 vCPUs (AMD EPYC).", "Together these used 89 vCPU-minutes."]}}